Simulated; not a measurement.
{"formula": "Zr3CoGe2", "space_group": "Pnma", "property": "plasma frequency and Fermi velocity", "method": {"name": "r²SCAN", "program": "The DFT code and BoltzTraP2 26.3.1", "known_error": "In our tests on 28 metals, its plasma frequencies missed the measured ones by 13% in the median and were mostly too high, most of all in the magnets Fe and FeSn, at 1.7 and 2.6 times the measured."}, "notes": ["BoltzTraP2 interpolated the bands from 949 irreducible k-points. The sums over the Fermi surface are at 300 K, without spin–orbit coupling. The plasma frequency is Drude's, unscreened. All electrons are taken to have one mean free path λ, which isn't calculated. Correlations that make electrons heavier are left out.", "These are the figures of the magnetic order that is given, and can change much with that order.", "The remaining notes are on the crystal's structure and ground state.", "r²SCAN puts the magnetic metals Cr, Fe and Co too low in energy beside many of their compounds, so one that has been made can seem unstable, most of all where that element is among its competing phases.", "r²SCAN can give a metal moments that are too large, or that the real one lacks, and can choose the wrong order."], "structure": {"cell": {"a": 10.744, "b": 3.907, "c": 10.495}, "sites": [["Zr", "4c", 0.0506, 0.25, 0.1244], ["Zr", "4c", 0.2168, 0.25, 0.8048], ["Zr", "4c", 0.3795, 0.25, 0.0625], ["Co", "4c", 0.1341, 0.25, 0.3603], ["Ge", "4c", 0.3087, 0.25, 0.5047], ["Ge", "4c", 0.4836, 0.25, 0.8117]], "relaxed_in": "r²SCAN", "starting_structure": "a calculated one from the Alexandria database"}, "values": {"plasma_frequency_eV": 1.65, "rms_fermi_velocity_1e5_m_per_s": 1.84, "resistivity_times_mean_free_path_1e-16_ohm_m2": 36.7, "lowest_plasma_frequency_eV": 1.15, "highest_plasma_frequency_eV": 2.25, "resistivity_times_mean_free_path_along_best_axis_1e-16_ohm_m2": 20.9, "resistivity_times_mean_free_path_along_worst_axis_1e-16_ohm_m2": 70.3}, "ground_state": {"method": "r²SCAN", "program": "dft", "energy_above_hull_meV_per_atom": 29, "magnetic_order": "antiferromagnetic"}, "notes_on_the_results": {"notes": ["The plasma frequency is 2.25 eV along b, 1.36 along c and 1.15 along a, with a root mean square of 1.65. On their own k-mesh, these sums have 0.57 states per eV and atom at the Fermi level.", "The resistivity times λ is 20.9 × 10⁻¹⁶ Ω m² along b, 50.8 along c and 70.3 along a, with a harmonic mean of 36.7."]}, "run_times": {"this_property": ["r²SCAN single point with band energies, 9 runs (24 atoms, 224 k-points, spin-polarised): from 1.7 min (bands at 316 k-points) to 7.4 min (bands at 320 k-points) on 16 vCPUs, summing to 33 min.", "BoltzTraP2, band interpolation and Boltzmann transport, 4 runs (24 atoms): from 3 s (26 bands, 50 irreducible k-points) to 10 s (28 bands, 949 irreducible k-points) on 4 vCPUs (AMD EPYC), summing to 21 s.", "Together these used 8.9 vCPU-hours."]}}